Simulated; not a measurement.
{"formula": "Pt5InSi", "space_group": "P4/mmm", "property": "optical response and colour of a metal", "method": {"name": "r²SCAN", "program": "dft", "known_error": "In our tests on 21 metals, its reflectance near 633 nm missed the measured one by 4 percentage points in the median, but by 19 to 28 in copper, TiN and AuAl₂, and in an earlier test by 38 in VN."}, "notes": ["The spectrum is that of independent particles, without local fields or spin–orbit coupling. The free electrons' damping isn't calculated, but taken as 0.1 eV. The transitions between bands are smeared by 0.1 eV, and their lifetimes, which would smooth peaks and dips, are left out.", "A reflectance is a flat surface's at normal incidence, and the colour is that of its mirror reflection in daylight. They and ε are means over polarisations. The film is free-standing and has that mean ε, and the sunlight is AM1.5G. The sphere is far smaller than the wavelength, and a value for a range is a mean over photon energy.", "The lowest plasmon is taken as the first energy at which ε₁ rises through zero with an ε₂ under 2, or under 5 if that zero is sharp. The strongest peak of energy loss can lie far higher. Over 8 eV ε₁ often grazes zero, so the plasmon can be many eV wide, and another zero could have counted. Its energy hasn't been tested against measurement."], "structure": {"cell": {"a": 3.96, "c": 7.093}, "sites": [["Pt", "1a", 0, 0, 0], ["Pt", "4i", 0, 0.5, 0.2968], ["In", "1c", 0.5, 0.5, 0], ["Si", "1b", 0, 0, 0.5]], "relaxed_in": "r²SCAN", "starting_structure": "a calculated one from the Materials Project"}, "values": {"unscreened_plasma_energy_of_free_electrons_eV": 4.62, "least_unscreened_plasma_energy_over_polarisations_eV": 4.29, "polarisation_of_plasmon_and_onset": "across c", "lowest_plasmon_eV": 17.59, "interband_onset_eV": null, "reflectance_percent": {"450 nm": 60, "550 nm": 59, "633 nm": 59, "650 nm": 59}, "permittivity_at_633_nm": {"ε1": -1.7, "ε2": 25}, "interband_ε2": {"0.5 eV": 35, "0.75 eV": 32, "1 eV": 30, "1.25 eV": 47, "1.5 eV": 37, "2 eV": 25, "3 eV": 14, "5 eV": 6.7}, "plasmonic_quality_−ε1/ε2_at_633_nm": 0.07, "colour_CIELAB": {"L*": 81, "a*": 1, "b*": -1, "C*": 1}, "sunlight_absorbed_by_an_opaque_piece_percent": 38, "daylight_through_a_10_nm_film_percent": 18, "width_of_hyperbolic_range_eV": 0.0, "absorption_of_a_small_sphere_in_water_um2_per_um3": {"400 to 700 nm": 13, "700 to 1350 nm": 3.8}, "mean_interband_ε2_from_800_to_2500_nm": 37}, "ground_state": {"method": "r²SCAN", "program": "dft", "energy_above_hull_meV_per_atom": 0, "magnetic_order": "none"}, "notes_on_the_results": {"notes": ["The free electrons' plasma energy is 4.62 eV (4.8 across c and 4.3 along c). The plasmon is given for light polarised across c, where the crystal conducts best. That polarisation's ε₁ first rises through zero at 0.91 eV, but with an ε₂ of 33 that is too damped to count as a plasmon. The lowest zero that is sharp, or has little loss, is the plasmon at 17.59 eV.", "Up to 8 eV, the mean ε₂ of the transitions between bands has a local peak of 48 at 1.2 eV. For light polarised across c, the ε₂ of the transitions between bands is already over 1 at 0.3 eV, the lowest energy that is looked at, so no onset is given. A clear window, in which it stays under 1 just above the plasmon, is looked for only where the plasmon lies under 5 eV.", "At 633 nm, by axis, ε is 2.5 + 26i across c and −10 + 24i along c. Depending on the polarisation, it reflects 56% across c and 65% along c, a contrast of 9 points.", "The absorption of a small sphere of it in water has no strong, clear peak between 0.5 and 5 eV, but rises to 64 μm² per μm³ by 5 eV. The sphere's plasmon needs ε₁ near −3.5 and a small ε₂.", "From 1.76 eV to 2.14 eV, ε₁ is negative for one polarisation and positive for another, and that is the widest of several such stretches. But to count as hyperbolic it has to be larger in size than ε₂ in both, and no such range is 0.05 eV wide. Within that stretch it comes nearest at 1.92 eV, where ε is 2.4 + 25i across c and −11 + 26i along c."]}, "run_times": {"this_property": ["r²SCAN single point with independent-particle optics (7 atoms, 512 k-points, 59 empty bands): 5.9 min on 4 vCPUs (AMD EPYC)."]}}